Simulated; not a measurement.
{"formula": "Cs3P6N11", "space_group": "P4_132", "property": "spin–orbit splittings at the band edges", "method": {"name": "r²SCAN with spin–orbit coupling", "program": "dft", "known_error": "In our tests on 11 semiconductors with no atom heavier than tellurium, r²SCAN's split-off energies were typically 5% under the measured ones (in Carrier and Wei, arXiv:cond-mat/0403409), while its gaps are usually too narrow, and its spin splittings have had only one test against measurement (Sakano et al., arXiv:1205.3005)."}, "notes": ["The bands, and so the gap, were made self-consistent with spin–orbit coupling, with no atom moved.", "The remaining notes are on the crystal's structure and ground state.", "The gap in r²SCAN is typically 20 to 30% too narrow, by our tests."], "structure": {"cell": {"a": 10.682}, "sites": [["Cs", "4a", 0.375, 0.375, 0.375], ["Cs", "8c", 0.7711, 0.7711, 0.7711], ["P", "24e", 0.0424, 0.4503, 0.1815], ["N", "8c", 0.1932, 0.1932, 0.1932], ["N", "12d", 0.125, 0.1829, 0.4329], ["N", "24e", 0.0076, 0.3354, 0.2744]], "relaxed_in": "r²SCAN", "starting_structure": "a calculated one from the Materials Project"}, "values": {"r²SCAN_gap_without_the_coupling_eV": 4.69, "r²SCAN_gap_with_the_coupling_eV": 4.69, "valence_top_at": "Γ", "conduction_bottom_at": "Γ", "valence_spin_splitting_meV": 0, "valence_spin_splitting_coefficient_α_eV_Å": "under 0.05", "conduction_spin_splitting_meV": 0, "conduction_spin_splitting_coefficient_α_eV_Å": 0.05}, "ground_state": {"method": "r²SCAN", "program": "dft", "energy_above_hull_meV_per_atom": 0, "magnetic_order": "none"}, "notes_on_the_results": {"notes": ["Without the coupling, neither edge is a threefold level that lies clear of the other bands, so no split-off energy is given.", "Spins at the valence edge: the band's two branches lie within 1 meV of each other. Near Γ they have no splitting that is linear in k, or one with a coefficient under 0.05 eV Å.", "Spins at the conduction edge: the band's two branches lie within 1 meV of each other. Near Γ they part by 2αk, with a linear coefficient α of 0.05 eV Å in every direction. The spins point towards the point or away from it, in a radial pattern. Their component along any one axis makes up at most 33% of their squared length, with each direction of k weighted by its splitting squared. Rashba's pattern makes up 0% of the spins' squared length, with the same weights."]}, "run_times": {"this_property": ["r²SCAN+SOC single point with band energies (80 atoms, 3×3×3 k-mesh, with a search for the band edges over many further k-points): 7.7 min on 16 vCPUs (AMD EPYC)."]}}